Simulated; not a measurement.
{"formula": "NH4Te2", "space_group": "I-42m", "property": "Bader charges", "method": {"name": "r²SCAN+rVV10, with Bader's analysis of the density", "program": "our DFT code", "known_error": "In our tests on over 100 crystals, our DFT code's and VASP's mean charges of an element differed by 0.01 e in the median, and by about 0.3 e at most, in perchlorates, where our DFT code's match a calculation with all the electrons."}, "notes": ["A Bader charge is not an oxidation state: in a salt it's usually smaller, and in an alloy it also counts how the atoms share the space.", "Our own script averages the atoms' charges, and gives any maximum of the density on a bond between two like atoms of a non-metal or metalloid to those atoms.", "Electrons between the atoms, as in an electride, count as an atom's unless the density has a maximum there.", "The values leave out spin–orbit coupling."], "values": {"mean_charges_e": {"N": -1.16, "H": 0.47, "Te": -0.36}, "mean_basin_volumes_Å3": {"N": 15.9, "H": 3.5, "Te": 40.7}}, "structure": {"cell": {"a": 4.473, "c": 11.614}, "sites": [["N", "2a", 0, 0, 0], ["H", "8i", 0.1303, 0.1303, 0.0529], ["Te", "4d", 0, 0.5, 0.25]], "relaxed_in": "r²SCAN+rVV10", "starting_structure": "a calculated one from the Open Quantum Materials Database"}, "ground_state": {"method": "r²SCAN+rVV10", "program": "our DFT code", "energy_above_hull_meV_per_atom": 27, "magnetic_order": "none"}, "notes_on_the_results": {"notes": ["The basins leave out 4% of the cell, where the density is under 0.001 electrons per bohr³."]}, "run_times": {"this_property": ["Our DFT code, r²SCAN+rVV10 single point with Bader charges (7 atoms, 864 k-points): 24 s on 4 vCPUs (Intel Xeon)."]}}